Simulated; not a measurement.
{"formula": "Ca2ZrTiSi2O10", "space_group": "P-1", "property": "refractive index and optical absorption", "method": {"name": "r²SCAN by independent particles, moved to HSE06's gap, without excitons, local fields, phonons or spin–orbit coupling", "program": "dft", "known_error": "In our tests on 54 crystals with direct gaps over 1.2 eV, it missed the refractive index measured below the gap by 3% on average, while Abbe numbers were about a quarter too high, and absorption near the edge was often only half the measured."}, "notes": ["The onsets share the error of HSE06's gap. In our tests on 35 oxides of early transition metals to which it gave over 4 eV, HSE06's gap was always wider than the measured one, mostly an edge of absorption, by 1.0 eV on average.", "Coordinates of k are in the reciprocal axes of the conventional cell.", "The remaining notes are on the crystal's structure and ground state.", "In a wide-gap oxide of Ti, V, Nb, Ta, Mo or W, the gap in r²SCAN is typically 0 to 15% below the measured edge of absorption, by our tests."], "structure": {"cell": {"a": 5.415, "b": 5.583, "c": 7.252, "alpha": 104.26, "beta": 102.65, "gamma": 106.41}, "sites": [["Ca", "2i", 0.3373, 0.6684, 0.7041], ["Zr", "1a", 0, 0, 0], ["Ti", "1b", 0, 0, 0.5], ["Si", "2i", 0.323, 0.6858, 0.2556], ["O", "2i", 0.0876, 0.9294, 0.7379], ["O", "2i", 0.0943, 0.6815, 0.3733], ["O", "2i", 0.2724, 0.3915, 0.1113], ["O", "2i", 0.323, 0.8888, 0.1289], ["O", "2i", 0.3894, 0.2396, 0.5691]], "relaxed_in": "r²SCAN", "starting_structure": "a calculated one from the Materials Project"}, "values": {"refractive_index_at_long_wavelengths": 1.86, "electronic_permittivity": 3.46, "refractive_index_at_589_nm": 1.89, "refractive_index_at_589_nm_by_polarisation": {"at 44° from b": 1.84, "at 23° from a": 1.86, "at 17° from c": 1.98}, "birefringence_at_long_wavelengths": 0.125, "birefringence_at_589_nm": 0.14, "abbe_number": 36, "onset_of_direct_absorption_at_1_per_μm_eV": 5.22, "onset_above_band_gap_eV": 0.2, "onset_of_direct_absorption_at_10_per_μm_eV": 5.53, "direct_absorption_at_589_nm_per_μm": 0, "efficiency_of_an_ideal_solar_cell_0.5_μm_thick_by_direct_absorption_percent": 0.0}, "ground_state": {"method": "r²SCAN", "program": "dft", "energy_above_hull_meV_per_atom": 10, "magnetic_order": "none"}, "notes_on_the_results": {"notes": ["Every transition is moved up by 1.35 eV, which makes the least direct gap 5.05 eV, as in HSE06. The band gap in HSE06 is 5.02 eV, and without phonons nothing is absorbed between the two.", "The transition across r²SCAN's least direct gap, at the zone-boundary point k = (0, 0.5, −0.5), is weak: its Kane energy 2|p|²/m is 0.01 eV, as a mean over polarisations. The first transition at that point whose mean Kane energy is 1 eV or more lies 0.71 eV higher.", "Some polarisation reaches 1 per μm at 5.18 eV, and at 5.34 eV all of them do, a spread of 0.16 eV. The first polarisation lies at 16° from a and the last at 32° from c, 73° apart.", "Up to 12 eV, the mean ε₂, smoothed, has peaks of 4.4 at 5.9 eV, 3.2 at 7.8 eV and 3.6 at 10.9 eV."]}, "run_times": {"this_property": ["HSE06 single point with band energies (16 atoms, 36 k-points, bands at 6 k-points): 21 s on 16 vCPUs (AMD EPYC).", "r²SCAN single point with independent-particle optics (16 atoms, 100 k-points, 65 empty bands): 8.7 min on 4 vCPUs (AMD EPYC).", "r²SCAN single point with independent-particle optics (16 atoms, 100 k-points, 1 k-point for the optics, 47 empty bands): 11 s on 16 vCPUs (AMD EPYC).", "Together these used 43 vCPU-minutes."]}}